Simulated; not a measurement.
{"formula": "Cs2ReIBr5", "space_group": "I4mm", "property": "orbital make-up of the electronic states", "method": {"name": "r²SCAN+rVV10, with Löwdin's projections of the states", "program": "our DFT code", "known_error": "In our tests on 61 crystals, our DFT code and VASP agreed within 0.05 eV on a centre and 1 point on a share nine times in ten, but another choice of orbitals often changes a share by 10 to 60% of itself, and typically moves a centre by 0.1 eV, or by 0.3 for an early metal's d and 0.7 for a metal's p."}, "notes": ["Our DFT code projects the states on free atoms' orbitals, made orthogonal by Löwdin's method, and our own script averages over energy, so counts and shares are approximate.", "A shell's centre is the mean energy of the middle 80% of its filled states, over all its element's atoms, and its marks are the means around their 10% and 90% points. Its count includes its share of the bonds, so a formally empty shell has one too.", "Energies are from the valence-band top, and states are counted down to −12 eV, or −17 for Cs 5p, I 5p and Br 4p. A shell may have gaps between its marks, so its centre is a mean and needn't be a level. Weight in a distant band can pull a mark far out, and the centre too.", "The shares of the highest filled and the lowest empty state are means over any states that are degenerate with them. Those within 0.3 eV can differ, since a flatter band nearby can outweigh that state.", "The rest of the states lies in shells that aren't named, such as most elements' outer s, or in no orbital, as between the atoms. Most metals' empty p shells aren't projected on, so their neighbours' counts and shares take in part of that weight.", "The empty d shell of Cs isn't projected on, so the other atoms' shares take in part of that weight.", "These states are calculated without spin–orbit coupling, which would split Br 4p, Cs 5p, I 5p and Re 5d.", "The remaining notes are on the crystal's structure and ground state.", "Without a U, the gap in r²SCAN+rVV10 of a compound with moments on an open d shell can be several times too narrow.", "With spin–orbit coupling a gap in r²SCAN+rVV10 is usually too narrow, so it needn't be nearer the real one than the gap without.", "The magnetic orders were compared without spin–orbit coupling, which is strong on Re, and can change which is lowest.", "r²SCAN+rVV10 can choose the wrong magnetic order, or give one to a crystal that really has none."], "structure": {"cell": {"a": 7.687, "c": 10.653}, "sites": [["Cs", "4b", 0, 0.5, 0], ["Re", "2a", 0, 0, 0.2499], ["I", "2a", 0, 0, -0.0052], ["Br", "2a", 0, 0, 0.4881], ["Br", "8c", 0.2323, 0.2323, 0.2496]], "relaxed_in": "r²SCAN+rVV10", "starting_structure": "a calculated one from the Alexandria database"}, "values": {"filled_shells": {"Cs 5p": {"electrons_per_atom": 6.0, "centre_eV": -7.11, "lower_mark_eV": -7.2, "upper_mark_eV": -6.9}, "Re 5d": {"electrons_per_atom": 5.2, "centre_eV": -2.65, "lower_mark_eV": -4.0, "upper_mark_eV": -0.1}, "I 5p": {"electrons_per_atom": 5.3, "centre_eV": -1.44, "lower_mark_eV": -3.5, "upper_mark_eV": -0.3}, "Br 4p": {"electrons_per_atom": 5.4, "centre_eV": -2.1, "lower_mark_eV": -4.0, "upper_mark_eV": -0.7}}, "shares_within_0.3_eV_of_the_valence_band_top_percent": {"Re 5d": 44, "Br 4p": 36, "I 5p": 18, "the rest": 2}, "shares_within_0.3_eV_of_the_conduction_band_bottom_percent": {"Re 5d": 77, "Br 4p": 16, "I 5p": 3, "the rest": 4}, "shares_of_the_highest_filled_state_percent": {"Re 5d": 50, "Br 4p": 49, "the rest": 1}, "shares_of_the_lowest_empty_state_percent": {"Re 5d": 78, "Br 4p": 15, "the rest": 7}}, "ground_state": {"method": "r²SCAN+rVV10", "program": "our DFT code", "energy_above_hull_meV_per_atom": 7, "magnetic_order": "antiferromagnetic"}, "repeats": [{"of": "the analysis of the shells", "report": ["Our own script projected VASP's r²SCAN+rVV10 states of our DFT code's structure on free atoms' orbitals, made orthogonal by Löwdin's method, so counts and shares are approximate.", "Filled states per atom, of the shells that this analysis covers, with their centre, and in brackets their mean energies around the 10% and the 90% mark: Cs 5p, 6.0 electrons at −7.07 eV (−7.15 to −6.93); Re 5d, 5.2 electrons at −2.64 eV (−3.93 to −0.13); I 5p, 5.3 electrons at −1.41 eV (−3.48 to −0.26); Br 4p, 5.4 electrons at −2.07 eV (−3.94 to −0.69).", "Energies are from the valence-band top, and states are counted down to −12 eV, or −17 for Cs 5p, I 5p and Br 4p. A shell may have gaps between its marks, and a little weight in a distant band can pull either one far out.", "The highest energy at which Cs 5p holds most of the states is −6.95 eV, and the next band begins 1.85 eV above that."]}, {"of": "the analysis of the band edges", "report": ["Our own script projected VASP's r²SCAN+rVV10 states of our DFT code's structure on free atoms' orbitals, made orthogonal by Löwdin's method, so counts and shares are approximate.", "States within 0.3 eV of the valence-band top: 42% Re 5d, 36% Br 4p and 19% I 5p. The highest filled state itself is 50% Re 5d and 49% Br 4p.", "States within 0.3 eV of the conduction-band bottom: 77% Re 5d, 16% Br 4p, 3% I 5p and 4% in other orbitals. The lowest empty state itself is 79% Re 5d, 14% Br 4p and 7% in other orbitals.", "The analysis covers only Re 5d, I 5p and Br 4p, so any other shell, such as the s of Cs and Re, counts among the other orbitals, however large its part."]}], "notes_on_the_results": {"notes": ["The highest energy at which Cs 5p holds most of the states is −7.01 eV, and the next band begins 1.90 eV above that."]}, "run_times": {"this_property": ["Our DFT code, r²SCAN+rVV10 single point with density of states (18 atoms, 48 k-points, 384-point k-mesh for the density of states, spin-polarised): 2.3 min on 16 vCPUs (Intel Xeon)."]}}